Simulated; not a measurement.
{"fragment": "W(C2H5)F", "formula": "WC2H5F", "face": "W(110)", "about": "Part of a network of reactions for the thermal atomic layer deposition of W on itself. The slab was cut from the crystal at rev-vdW-DF2's lattice (a = 3.172 Å), and is 6.7 Å thick, with its lowest 50% of atoms held. In rev-vdW-DF2's tests of this slab with Cl, CO and an adatom, a finer k-mesh than the energies' moved an energy of adsorption by up to 0.04 eV (2.1%), a wider cell (where the site was the same) by 0.010 eV (0.5%), and more held layers by 0.02 eV (0.8%), where the percentages are of those energies' mean size.", "method": "Plane-wave PAW DFT. rev-vdW-DF2 made the structures and vibrations, from starts that learned potentials proposed, and r²SCAN+rVV10, optB88-vdW and RPBE are single points on those structures. optB88-vdW is close kin to rev-vdW-DF2, so their agreement shows little, and RPBE has no dispersion, so it binds large fragments too weakly. A star marks what is adsorbed. Each fragment is alone in its cell on a clean face, where a film that grows is crowded and rough. Energies are electronic, with no zero-point energy unless they say so. The slab is W64, with its lowest 32 atoms held, in a cell of 1.14 nm² by 25 Å, with a dipole correction. Its k-mesh is 3×3 for structures and 3×3 for energies, which are extrapolated from a Gaussian smearing of 0.2 eV. Each energy had a search for lower electronic states. rev-vdW-DF2's also tested for a magnet, and the other methods have spin only where it found one. Free molecules and solids were relaxed in rev-vdW-DF2 too, in cells and meshes of their own, and each method has one cutoff for them and the slab. Atoms count as bonded within 1.22 times the sum of their covalent radii plus 0.1 Å, and hollows of different stacking aren't told apart. Wavenumbers are with the slab held still, so by the reduced mass the stretch of a bond to one of its atoms is too low, by up to about half where that atom is much the lighter.", "search": "The learned potential PET-MAD relaxed 112 starts, which were made by docking it at random sites. It then tried 64 changes to the lowest. Another learned potential relaxed 144 more starts. DFT relaxed 4 of the proposed structures.", "known_errors": ["Against 9 binding energies of H, O and small molecules on Ru, Rh and Ir, derived from measurements, the mean absolute error was 0.33 eV (29% of the mean size) in rev-vdW-DF2, 0.49 (43%) in r²SCAN+rVV10, 0.33 (29%) in optB88-vdW and 0.29 (25%) in RPBE. In rev-vdW-DF2, all of them were too strong. RPBE's error is mostly that of NH₃ and two alkanes, which it binds too weakly or not at all. In rev-vdW-DF2, 7 differences between them of over 0.2 eV (0.61 on average) were 25% off, and 100% had the right sign. So rev-vdW-DF2 missed our pass mark (0.2 eV and 25%, with differences under 50% off and 85% right in sign). Trends between faces are barely tested. No measured case had a halogen, a precursor or a large ligand, or was on Mo or a compound.", "In all 26 whole reactions that were checked against tabulated enthalpies (of metal halides, carbonyls and RuO₄), all four methods put the way from the gaseous precursor to the film too far uphill, by a mean 1.6 to 1.9 eV a molecule (47% to 57% of the mean size). Their spread doesn't show this error, and how it's shared among the steps is unknown.", "A random 75 early fragments were searched again, about three times as hard and from another seed. In rev-vdW-DF2 that found a state over 0.1 eV lower (3% of a mean formation energy) in 6 of them, by at most 0.8 eV. The larger ones among them had had about 50 to 65 starts on PET-MAD, where later ones have 112."], "first_starts_that_became_something_else_on_PET-MAD": {"W(C2H5)* + F*": 6, "WH(C2H4)F*": 1, "W(CH3CH)F* + H*": 1, "W(C2H4)F* + H*": 1}, "formation_energy_eV": {"reaction": "W(solid) + 2 CH4(g) + HF(g) → W(C2H5)F* + 2 H2(g)", "rev-vdW-DF2": -0.05, "r²SCAN+rVV10": -0.17, "optB88-vdW": -0.16, "RPBE": 0.76, "range": "0.93 eV, 326% of their mean size (0.12 eV without RPBE)", "signs": "differ, but only by RPBE's"}, "in_rev-vdW-DF2": {"bonded": "W to 4 W; C to 1 W; H to 1 W", "bonds_to_the_slab_Å": {"W1–W(s)": [2.54, 2.55, 2.92, 2.96], "C2–W(s)": [2.42], "H3–W(s)": [2.03]}, "own_bonds_Å": {"W1–C2": 2.13, "C2–H3": 1.16, "C2–H4": 1.11, "C2–C5": 1.54, "C5–H6": 1.1, "C5–H7": 1.1, "C5–H8": 1.11, "W1–F9": 1.9}, "bader_charge_e": -0.31, "bader_charges_e": {"W1": 0.79, "C2": -0.47, "H3": -0.03, "H4": 0.03, "C5": 0.0, "H6": 0.01, "H7": 0.02, "H8": -0.0, "F9": -0.67}, "work_function_eV": {"clean": 5.02, "with_it": 4.67}, "d_band_centre_of_the_bonded_atoms_when_clean_eV": 0.0, "largest_move_of_a_slab_atom_Å": 0.15, "wavenumbers_cm-1": "67 76 81 91 104 133 139 171 229 305 456 587 606 886 952 964 1117 1196 1351 1373 1410 1424 2257 2868 2884 2948 2993", "poses_and_their_eV_above_it_on_the_structures_mesh": [["W to 4 W; C to 1 W; H to 1 W", 0.0], ["W to 4 W; C to 1 W; H to 1 W; F to 1 W", 0.05], ["W to 3 W; C to 1 W; H to 1 W", 0.53]], "structure_Å": "W1 0.00 0.00 2.01; C2 1.69 -1.18 2.56; H3 2.46 -1.85 2.01; H4 1.14 -1.95 3.14; C5 2.49 -0.23 3.47; H6 3.33 0.21 2.92; H7 2.87 -0.76 4.36; H8 1.88 0.62 3.85; F9 -1.15 0.81 3.29; W(s) -0.92 -1.33 0.04; W(s) -1.81 1.26 0.04; W(s) 1.83 -1.31 0.15; W(s) 0.94 1.30 0.04"}, "run_times": ["a search for a fragment's poses with the learned potential PET-MAD (73 atoms): 483 s on 16 vCPUs (Intel Xeon).", "relaxations with a learned potential, and not DFT (73 atoms): 32 s on one shared H100.", "rev-vdW-DF2 relaxation of a slab, 5 runs (64 to 73 atoms): 78 to 2,241 s each on 16 vCPUs (AMD EPYC, Intel Xeon).", "rev-vdW-DF2 single point on a slab, with a search for lower electronic states, 4 runs (64 to 73 atoms): 122 to 406 s each on 16 vCPUs (AMD EPYC, Intel Xeon).", "r²SCAN+rVV10 single point on a slab, with a search for lower electronic states, 2 runs (64 to 73 atoms): 151 to 722 s each on 16 vCPUs (AMD EPYC, Intel Xeon).", "optB88-vdW single point on a slab, with a search for lower electronic states, 2 runs (64 to 73 atoms): 45 to 90 s each on 16 vCPUs (AMD EPYC).", "RPBE single point on a slab, with a search for lower electronic states, 2 runs (64 to 73 atoms): 29 to 99 s each on 16 vCPUs (AMD EPYC).", "rev-vdW-DF2 force constants of an adsorbate by finite differences in the DFT code, 2 runs (73 atoms): 1,166 to 1,377 s each on 16 vCPUs (AMD EPYC, Intel Xeon)."]}